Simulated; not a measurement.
{"formula": "AcInSe3", "space_group": "C2/m", "property": "electric field gradients and quadrupole couplings", "method": {"name": "r²SCAN+rVV10", "program": "dft", "known_error": "In our tests on 74 crystals, 83 quadrupole couplings of various elements lay typically 10% from the measured ones, and within 25% four times in five, though small ones can be far off."}, "notes": ["The gradients are for atoms at rest. Vzz is the tensor's principal value of largest size. A coupling is the size of eQVzz/h, for the isotope's tabulated quadrupole moment Q (Stone, IAEA, INDC(NDS)-0833, 2021). A site's number counts its element's sites in the structure's order.", "Spin–orbit coupling is left out, which can move the gradients at and beside In. In our tests it moved some heavy elements' by next to nothing, and Bi's in Bi₂Se₃ by over half.", "We haven't compared a gradient at Ac with measurement, so the known error doesn't cover it.", "The remaining notes are on the crystal's structure and ground state.", "The gap in r²SCAN+rVV10 is typically 20 to 30% too narrow, by our tests.", "With spin–orbit coupling a gap in r²SCAN+rVV10 is usually too narrow, so it needn't be nearer the real one than the gap without."], "caution": "Some of these results are doubtful; see the notes after them.", "values": {"sites": {"In": {"Vzz_1e21_V_per_m2": 10.1, "asymmetry": 0.9, "Vzz_axis": "at 81° to its shortest bond (to Se)", "isotope": "115In", "quadrupole_coupling_size_MHz": 188, "highest_NQR_line_MHz": 29.1}, "Ac": {"Vzz_1e21_V_per_m2": 16.0, "asymmetry": 0.58}, "Se1": {"Vzz_1e21_V_per_m2": -17.0, "asymmetry": 0.38}, "Se2": {"Vzz_1e21_V_per_m2": 23.7, "asymmetry": 0.11}}}, "structure": {"cell": {"a": 13.61, "b": 9.636, "c": 4.55, "beta": 89.76}, "sites": [["In", "4g", 0, 0.1945, 0], ["Ac", "4i", 0.266, 0, 0.2315], ["Se", "4i", 0.1039, 0, 0.7345], ["Se", "8j", 0.1448, 0.3036, 0.2691]], "relaxed_in": "r²SCAN+rVV10", "starting_structure": "a calculated one from the Alexandria database"}, "ground_state": {"method": "r²SCAN+rVV10", "program": "dft", "energy_above_hull_meV_per_atom": 49, "magnetic_order": "none"}, "notes_on_the_results": {"notes": ["By Löwdin's projections, In's p orbital along the axis of Vzz holds 0.48 electrons, and the two across it 0.55 each on average. These counts move charge from anions to cations, so they compare only between sites with like neighbours, and to about 0.03 electron. In our tests an imbalance of under 0.2 electron followed the gradient poorly.", "Where the asymmetry is near 1, Vzz's sign and axis say little."]}, "run_times": {"this_property": ["r²SCAN+rVV10 single point with electric field gradients (10 atoms, 120 k-points): 79 s on 4 vCPUs (Intel Xeon).", "r²SCAN+rVV10 single point (10 atoms, 120 k-points): 1.7 min on 4 vCPUs (Intel Xeon).", "Together these used 12 vCPU-minutes."]}}